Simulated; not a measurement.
{"material": "Hf0.5Zr0.5O2 with Al on 9.38% of the cation sites and P on 9.38% of the cation sites, stress-free", "wanted": "its permittivity, stiffness and piezoelectric constants", "series": ["Hf0.5Zr0.5O2 with n Al on cation sites and n P on cation sites, in a cell of 32 formula units, stress-free: the number n changes", "Fluorite oxides with 3 Al on cation sites and 3 P on cation sites, in a cell of 32 formula units, stress-free: the host changes", "Hf0.5Zr0.5O2 with 3 X on cation sites and 3 P on cation sites, in a cell of 32 formula units, stress-free: the element X changes"], "method": "Plane-wave PAW DFT in our DFT code, at 0 K, in a neutral periodic cell of 32 formula units, Hf13Zr13Al3P3O64, with a smooth cutoff centred at 570 eV (510 in HSE06). Structures were searched with the learned potential PET-MAD, and relaxed on the forces of r²SCAN+rVV10. The cations are in one fixed quasi-random arrangement. The search for the tetragonal phase leans against forms in which Hf and Zr lose their eighth bond, so such a form can lie lower. The cell's edges are relaxed and its angles held, but for the monoclinic one. Values in r²SCAN, PBEsol, LDA and HSE06 are each relaxed again in that functional, on its own lattice. Gaps are between the last filled and the first empty level on four k-points that include Γ, after a search for lower electronic states. Optical permittivities and Born charges are by perturbation theory, on k-points that our DFT code refines. The ions' harmonic response, the stiffness and the Berry phases are by finite differences on the k-point (¼, ¼, ¼), and in HSE06 on those four points.", "definitions": "Permittivities are relative and at fixed strain, stiffnesses are at fixed field, and piezoelectric constants are the proper ones. All are those of one domain, with no part from moving walls, hopping defects or a change of phase. Axes 1, 2 and 3 are x, y and z, which lie along or near each cell's a, b and c. In the polar phase a is the long axis, and c points along the polarisation as counted from the fluorite structure. The tetragonal phase has a cell like the fluorite's, and its fourfold axis is that of its largest shift, which is usually a. d33f is along c, with the plane across it clamped. A mean is a third of the trace. The effective polar frequency is that at which one vibration with all the Born charges' strength would give the ions' part of the permittivity. The shifts are means along axis 3, for a field or a strain along it, and linearity is tested only there. Coordinations are Hoppe's effective ones.", "known_errors": ["Mean errors of r²SCAN+rVV10 against measurements at room temperature, with marks that were set beforehand: monoclinic and polar fluorites' static permittivity, 17% on 4 values (mark 25%); bulk yttria-stabilised zirconia's static permittivity, 21% on 4 values (mark 20%) and 44% on 1 change with doping, which misses; doped tetragonal and cubic films' static permittivity, 41% on 6 values (mark 25%), which misses; yttria-stabilised zirconia's optical permittivity, 9% on 1 value (mark 10%).", "For HfO2 and its alloys alone, the sizes were off by these amounts: static permittivity −31 to +145% (8 values).", "For ZrO2 and its alloys alone, the sizes were off by these amounts: static permittivity −11 to +27% (6 values); optical permittivity +9% (1 value).", "Laboratories differ by up to about half on these permittivities. Stiffnesses, piezoelectric constants, strained films and uncompensated vacancies weren't checked against measurements.", "Against denser k-meshes, in one or two doped cells, the semilocal permittivities, stiffnesses and e33 moved by 0.2% at most, and the shears' e by under 2%, but the one k-point splits tetragonal HfO2's two equal principal values by up to 6%.", "In 16 polar cells VASP, along our DFT code's patterns of shifts, differed on average by 2.9% in the ions' part of ε33, 3.7% in e33 and 0.6% in C33.", "In 3 doped hafnias, the standard deviation between two or three quasi-random arrangements was 0 to 2% in the monoclinic phase's mean static permittivity, 1 to 5% in the polar one's, 18 to 39% in the tetragonal one's and 7 to 43% in e33.", "In 5 doped zirconias, the standard deviation between two or three quasi-random arrangements was 0 to 1% in the monoclinic phase's mean static permittivity, 1 to 10% in the polar one's, 2 to 7% in the tetragonal one's and 3 to 32% in e33."], "doubts": ["Some of these results are doubtful; see the notes after them."], "phases": {"polar orthorhombic (Pca2₁)": {"not_found": "It relaxed to a structure nearer to the tetragonal phase. It ended 0.47 Å rms from the pure tetragonal phase, with 11 atoms over 0.7 Å from its sites, and 23% of the way to the polar phase."}, "tetragonal (P4₂/nmc)": {"mean_static_permittivity": {"r²SCAN+rVV10": 24.7, "r²SCAN": 25.2, "PBEsol": 26.2, "LDA": 24.7, "HSE06": 24.5}, "static_permittivity's_principal_values": {"r²SCAN+rVV10": [19.4, 25.5, 29.1], "r²SCAN": [20.1, 26.2, 29.4], "PBEsol": [20.3, 27.2, 31.2], "LDA": [19.2, 25.4, 29.6], "HSE06": [19.8, 25.4, 28.1]}, "mean_optical_permittivity": {"r²SCAN+rVV10": 4.57, "r²SCAN": 4.55, "PBEsol": 4.96, "LDA": 4.96, "HSE06": 4.27}, "Hill_bulk_and_shear_moduli_GPa": {"r²SCAN+rVV10": [207, 66]}, "gap_eV": {"r²SCAN+rVV10": 4.26, "r²SCAN": 4.26, "PBEsol": 3.76, "LDA": 3.77, "HSE06": 5.48}, "lattice_constants_A": {"r²SCAN+rVV10": [5.091, 5.17, 4.965], "r²SCAN": [5.105, 5.188, 4.976], "PBEsol": [5.089, 5.162, 4.963], "LDA": [5.046, 5.109, 4.925], "HSE06": [5.1, 5.179, 4.967]}, "share_of_Hf_and_Zr_with_eight_bonds_of_those_that_vacancies_allow": {"r²SCAN+rVV10": 0.5, "r²SCAN": 0.5, "PBEsol": 0.5, "LDA": 0.54, "HSE06": 0.5}, "what_explains_them_in_r²SCAN+rVV10": {"volume_per_cation_site_A3": 32.67, "density_g_per_cm3": 7.471, "by_element": {"Al": {"coordination": 5.5, "bond_A": 1.92, "bader_charge_e": 2.6, "mean_born_charge_e": 3.39, "shift_against_O_pm_per_MV_per_cm": 0.94}, "Hf": {"coordination": 6.4, "bond_A": 2.123, "bader_charge_e": 2.73, "mean_born_charge_e": 5.17, "shift_against_O_pm_per_MV_per_cm": 0.99}, "Zr": {"coordination": 6.3, "bond_A": 2.124, "bader_charge_e": 2.69, "mean_born_charge_e": 5.25, "shift_against_O_pm_per_MV_per_cm": 1.02}, "P": {"coordination": 4.0, "bond_A": 1.555, "bader_charge_e": 3.88, "mean_born_charge_e": 4.14, "shift_against_O_pm_per_MV_per_cm": 0.07}, "O": {"coordination": 2.8, "bond_A": 1.99, "bader_charge_e": -1.41, "mean_born_charge_e": -2.47}}, "largest_shear_stress_that_the_held_shape_leaves_GPa": 0.7, "anions'_mean_tetragonal_shift_along_a_b_c_A": [0.11, 0.34, 0.02], "effective_polar_frequency_per_cm": 289, "ions'_part_of_the_permittivity_33": {"linear": 22.6, "between fields of ±1 MV/cm": 22.7}}}, "monoclinic (P2₁/c)": {"mean_static_permittivity": {"r²SCAN+rVV10": 18.8, "r²SCAN": 19.5, "PBEsol": 19.3, "LDA": 18.0, "HSE06": 18.3}, "static_permittivity's_principal_values": {"r²SCAN+rVV10": [15.7, 18.7, 22.0], "r²SCAN": [15.9, 19.6, 22.8], "PBEsol": [16.4, 19.8, 21.9], "LDA": [15.6, 18.4, 20.0], "HSE06": [15.4, 17.7, 21.9]}, "mean_optical_permittivity": {"r²SCAN+rVV10": 4.4, "r²SCAN": 4.37, "PBEsol": 4.77, "LDA": 4.79, "HSE06": 4.1}, "Hill_bulk_and_shear_moduli_GPa": {"r²SCAN+rVV10": [181, 76]}, "gap_eV": {"r²SCAN+rVV10": 4.07, "r²SCAN": 4.08, "PBEsol": 3.57, "LDA": 3.55, "HSE06": 5.19}, "lattice_constants_A": {"r²SCAN+rVV10": [5.337, 5.146, 5.042], "r²SCAN": [5.354, 5.162, 5.054], "PBEsol": [5.325, 5.143, 5.052], "LDA": [5.274, 5.095, 5.015], "HSE06": [5.34, 5.177, 5.057]}, "what_explains_them_in_r²SCAN+rVV10": {"angles_deg": [90.0, 90.0, 98.6], "volume_per_cation_site_A3": 34.22, "density_g_per_cm3": 7.133, "by_element": {"Al": {"coordination": 5.1, "bond_A": 1.915, "bader_charge_e": 2.6, "mean_born_charge_e": 3.36, "shift_against_O_pm_per_MV_per_cm": 0.73}, "Hf": {"coordination": 6.4, "bond_A": 2.11, "bader_charge_e": 2.72, "mean_born_charge_e": 5.13, "shift_against_O_pm_per_MV_per_cm": 0.62}, "Zr": {"coordination": 6.2, "bond_A": 2.119, "bader_charge_e": 2.68, "mean_born_charge_e": 5.17, "shift_against_O_pm_per_MV_per_cm": 0.65}, "P": {"coordination": 4.0, "bond_A": 1.551, "bader_charge_e": 3.87, "mean_born_charge_e": 4.09, "shift_against_O_pm_per_MV_per_cm": 0.16}, "O": {"coordination": 2.7, "bond_A": 1.985, "bader_charge_e": -1.4, "mean_born_charge_e": -2.44}}, "largest_shear_stress_that_the_held_shape_leaves_GPa": 3.1, "effective_polar_frequency_per_cm": 335, "ions'_part_of_the_permittivity_33": {"linear": 14.8, "between fields of ±1 MV/cm": 14.8}}}}, "changes": {"from": "Hf0.5Zr0.5O2, stress-free", "the tetragonal phase's mean static permittivity": {"r²SCAN+rVV10": -35.5, "r²SCAN": -52.1, "PBEsol": -37.2, "LDA": -21.5, "HSE06": -38.4, "methods_agree_on_the_sign": "yes"}, "the monoclinic phase's mean static permittivity": {"r²SCAN+rVV10": 0.3, "r²SCAN": 0.7, "PBEsol": -0.1, "LDA": -0.5, "HSE06": 0.2, "methods_agree_on_the_sign": "no"}}, "r²SCAN+rVV10_structure_of_the_tetragonal_phase": {"cell_A": [[10.182, 0.0, 0.0], [0.0, 10.341, 0.0], [0.0, 0.0, 9.93]], "fractional_positions": {"Al": "0.0096 0.9842 0.9924; 0.5035 0.2144 0.2504; 0.5409 0.4608 0.4818", "Hf": "0.9760 0.9807 0.5224; 0.0055 0.2499 0.7548; 0.0189 0.4932 0.5052; 0.9973 0.7634 0.2566; 0.2914 0.2697 0.4706; 0.2316 0.7632 0.5036; 0.5114 0.2359 0.7513; 0.4801 0.4955 0.0029; 0.4928 0.7520 0.2567; 0.7711 0.0111 0.7772; 0.7265 0.2707 0.0237; 0.7795 0.2520 0.4844; 0.7765 0.7695 0.0101", "Zr": "0.0040 0.2307 0.2422; 0.9909 0.5038 0.9966; 0.9835 0.7321 0.7465; 0.2481 0.0039 0.2453; 0.2397 0.0164 0.7480; 0.2428 0.2601 0.0119; 0.2652 0.4863 0.7344; 0.2547 0.7509 0.9974; 0.5126 0.9902 0.9926; 0.4902 0.9954 0.5116; 0.7474 0.0007 0.2599; 0.7473 0.4826 0.7441; 0.7206 0.7278 0.5016", "P": "0.2448 0.5164 0.2435; 0.4815 0.7319 0.7492; 0.7454 0.5079 0.2488", "O": "0.1044 0.0885 0.1098; 0.1594 0.1678 0.3522; 0.0973 0.1005 0.6288; 0.1658 0.1785 0.8513; 0.0790 0.3455 0.0962; 0.1751 0.4262 0.3463; 0.1443 0.3548 0.5971; 0.1032 0.4162 0.8459; 0.1455 0.5883 0.1516; 0.0770 0.6621 0.4063; 0.1376 0.6066 0.6366; 0.0866 0.6656 0.9056; 0.1472 0.8370 0.1513; 0.1177 0.9106 0.3914; 0.1001 0.8520 0.6389; 0.1573 0.9182 0.9043; 0.3569 0.1649 0.1378; 0.3966 0.1023 0.3685; 0.3692 0.1632 0.6225; 0.4012 0.0879 0.8634; 0.3269 0.4330 0.1435; 0.4473 0.3434 0.3712; 0.4027 0.4163 0.6032; 0.3785 0.3456 0.8800; 0.4241 0.6677 0.0917; 0.3229 0.6125 0.3292; 0.3754 0.6666 0.6581; 0.3172 0.5759 0.9046; 0.3785 0.9054 0.1104; 0.3611 0.8520 0.3670; 0.3339 0.9143 0.6023; 0.4051 0.8247 0.8470; 0.5995 0.0900 0.1430; 0.6440 0.1524 0.3767; 0.6048 0.0653 0.6587; 0.6502 0.1488 0.8860; 0.5649 0.3341 0.1183; 0.6831 0.4157 0.3550; 0.6370 0.3213 0.6107; 0.6183 0.3979 0.8744; 0.6507 0.5791 0.1498; 0.5613 0.6363 0.3980; 0.6482 0.5584 0.5940; 0.5609 0.6370 0.8388; 0.6460 0.8397 0.1495; 0.6198 0.8883 0.3982; 0.5741 0.8033 0.6507; 0.6581 0.8938 0.8958; 0.8379 0.1656 0.1485; 0.8936 0.0987 0.3812; 0.8565 0.1388 0.6343; 0.9232 0.1015 0.8819; 0.8334 0.4259 0.1524; 0.9315 0.3486 0.3908; 0.8916 0.3868 0.6363; 0.8678 0.3562 0.8973; 0.9128 0.6642 0.1064; 0.8245 0.6040 0.3375; 0.8841 0.6296 0.6019; 0.8340 0.6161 0.8701; 0.8904 0.9151 0.1225; 0.8626 0.8492 0.3810; 0.8367 0.8778 0.6345; 0.9046 0.8646 0.8822"}}, "notes_on_the_results": {"doubts": ["In every method the tetragonal cell has distorted with the cell's own period, and only 50 to 54% of the Hf and Zr that could have eight bonds keep them. That can halve its permittivity."]}, "run_times": ["one phase's search with PET-MAD, and its r²SCAN+rVV10 relaxations in our DFT code, 6 runs (96 atoms): 283 to 2,793 s each on 8 vCPUs (AMD EPYC, Intel Xeon).", "r²SCAN+rVV10 relaxations and responses to fields and strains, for 2 phases, in our DFT code (96 atoms): 3,478 s on 16 vCPUs (Intel Xeon).", "the phases relaxed again in r²SCAN, in our DFT code, with steps from PET-MAD (96 atoms): 199 s on 8 vCPUs (Intel Xeon).", "r²SCAN relaxations and responses to fields and strains, for 2 phases, in our DFT code (96 atoms): 792 s on 16 vCPUs (AMD EPYC).", "the phases relaxed again in PBEsol, in our DFT code, with steps from PET-MAD (96 atoms): 77 s on 8 vCPUs (Intel Xeon).", "PBEsol relaxations and responses to fields and strains, for 2 phases, in our DFT code (96 atoms): 1,074 s on 16 vCPUs (AMD EPYC).", "the phases relaxed again in LDA, in our DFT code, with steps from PET-MAD (96 atoms): 123 s on 8 vCPUs (Intel Xeon).", "LDA relaxations and responses to fields and strains, for 2 phases, in our DFT code (96 atoms): 929 s on 16 vCPUs (AMD EPYC).", "HSE06 relaxations and responses to fields and strains, for 2 phases, in our DFT code (96 atoms): 17,232 s on 16 vCPUs (Intel Xeon)."]}